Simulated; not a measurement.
{"formula": "AcHI2", "space_group": "R3m", "property": "orbital make-up of the electronic states", "method": {"name": "r²SCAN+rVV10, with Löwdin's projections of the states", "program": "our DFT code", "known_error": "In our tests on 61 crystals, our DFT code and VASP agreed within 0.05 eV on a centre and 1 point on a share nine times in ten, but another choice of orbitals often changes a share by 10 to 60% of itself, and typically moves a centre by 0.1 eV, or by 0.3 for an early metal's d and 0.7 for a metal's p."}, "notes": ["Our DFT code projects the states on free atoms' orbitals, made orthogonal by Löwdin's method, and our own script averages over energy, so counts and shares are approximate.", "A shell's centre is the mean energy of the middle 80% of its filled states, over all its element's atoms, and its marks are the means around their 10% and 90% points. Its count includes its share of the bonds, so a formally empty shell has one too.", "Energies are from the valence-band top, and states are counted down to −12 eV, or −17 for Ac 6d and I 5p. A shell may have gaps between its marks, so its centre is a mean and needn't be a level. Weight in a distant band can pull a mark far out, and the centre too.", "The shares of the highest filled and the lowest empty state are means over any states that are degenerate with them. Those within 0.3 eV can differ, since a flatter band nearby can outweigh that state.", "The rest of the states lies in shells that aren't named, such as most elements' outer s, or in no orbital, as between the atoms. Most metals' empty p shells aren't projected on, so their neighbours' counts and shares take in part of that weight.", "The d shell of Ac is wide enough to take in part of the neighbours' states, so its weight in the filled states can be too high.", "The f shell of Ac is empty in the free atom, so its count is mixed in from other states, and its weight in the filled states depends much on the projection.", "r²SCAN puts the empty f levels of Ac too low, so their share of the lowest empty states can be too high.", "These states are calculated without spin–orbit coupling, which would split I 5p.", "The remaining notes are on the crystal's structure and ground state.", "The gap of a halide in r²SCAN+rVV10 is typically 25 to 35% too narrow, by our tests.", "With spin–orbit coupling a gap in r²SCAN+rVV10 is usually too narrow, so it needn't be nearer the real one than the gap without."], "values": {"filled_shells": {"Ac 6d": {"electrons_per_atom": 1.9, "centre_eV": null, "lower_mark_eV": null, "upper_mark_eV": -0.5}, "Ac 5f": {"electrons_per_atom": 0.5, "centre_eV": -1.59, "lower_mark_eV": -9.2, "upper_mark_eV": -0.4}, "H 1s": {"electrons_per_atom": 1.1, "centre_eV": -1.3, "lower_mark_eV": -2.8, "upper_mark_eV": -0.3}, "I 5p": {"electrons_per_atom": 5.2, "centre_eV": -1.16, "lower_mark_eV": -2.3, "upper_mark_eV": -0.5}}, "shares_within_0.3_eV_of_the_valence_band_top_percent": {"I 5p": 62, "H 1s": 20, "Ac 6d": 10, "Ac 5f": 8, "the rest": 1}, "shares_within_0.3_eV_of_the_conduction_band_bottom_percent": {"Ac 6d": 63, "I 5p": 14, "Ac 5f": 10, "H 1s": 1, "the rest": 12}, "shares_of_the_highest_filled_state_percent": {"I 5p": 56, "H 1s": 25, "Ac 5f": 15, "Ac 6d": 3, "the rest": 1}, "shares_of_the_lowest_empty_state_percent": {"Ac 6d": 62, "Ac 5f": 12, "I 5p": 2, "H 1s": 2, "the rest": 21}}, "structure": {"cell": {"a": 4.374, "c": 23.629}, "sites": [["Ac", "3a", 0, 0, 0], ["H", "3a", 0, 0, 0.3333], ["I", "3a", 0, 0, 0.5719], ["I", "3a", 0, 0, 0.7614]], "relaxed_in": "r²SCAN+rVV10", "starting_structure": "a calculated one from the Alexandria database"}, "ground_state": {"method": "r²SCAN+rVV10", "program": "our DFT code", "energy_above_hull_meV_per_atom": 0, "magnetic_order": "none"}, "notes_on_the_results": {"notes": ["Part of Ac 6d lies far down, among the s bands, which pull its lower mark down to −9.7 eV, and can pull its centre too, which comes out at −2.10 eV, so neither is given as a value."]}, "run_times": {"this_property": ["Our DFT code, r²SCAN+rVV10 single point with density of states (4 atoms, 7×7×7 k-mesh, 15×15×15 k-mesh for the density of states): 35 s on 16 vCPUs (Intel Xeon)."]}}